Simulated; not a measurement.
{"series": "Co(C2H4)Cl*, on the clean faces of conductors", "what_changes": "the face", "about": "These values are gathered from the members' own records, and the series may have further members that aren't given here. A pair of members is compared in the methods that have both. The methods disagree on it if two put it in opposite orders, each by more than any stated margin, and it's otherwise too close to tell if one is within that margin. Signs are counted likewise. A percentage is null where the mean size is within the margin. Agreement between methods doesn't show that they're right.", "quantities": [{"quantity": "the energy of Co(solid) + 2 CH4(g) + HCl(g) → Co(C2H4)Cl* + 2.5 H2(g), in eV", "methods_and_checks": ["Plane-wave PAW DFT. rev-vdW-DF2 made the structures and vibrations, from starts that learned potentials proposed, and r²SCAN+rVV10, optB88-vdW and RPBE are single points on those structures. optB88-vdW is close kin to rev-vdW-DF2, so their agreement shows little, and RPBE has no dispersion, so it binds large fragments too weakly. A star marks what is adsorbed. Each fragment is alone in its cell on a clean face, where a film that grows is crowded and rough. Energies are electronic, with no zero-point energy unless they say so. Against 9 binding energies of H, O and small molecules on Ru, Rh and Ir, derived from measurements, the mean absolute error was 0.33 eV (29% of the mean size) in rev-vdW-DF2, 0.49 (43%) in r²SCAN+rVV10, 0.33 (29%) in optB88-vdW and 0.29 (25%) in RPBE. In rev-vdW-DF2, all of them were too strong. RPBE's error is mostly that of NH₃ and two alkanes, which it binds too weakly or not at all. In rev-vdW-DF2, 7 differences between them of over 0.2 eV (0.61 on average) were 25% off, and 100% had the right sign. So rev-vdW-DF2 missed our pass mark (0.2 eV and 25%, with differences under 50% off and 85% right in sign). Trends between faces are barely tested. No measured case had a halogen, a precursor or a large ligand, or was on Mo or a compound. In all 26 whole reactions that were checked against tabulated enthalpies (of metal halides, carbonyls and RuO₄), all four methods put the way from the gaseous precursor to the film too far uphill, by a mean 1.6 to 1.9 eV a molecule (47% to 57% of the mean size). Their spread doesn't show this error, and how it's shared among the steps is unknown."], "members": [{"member": "Co(0001)", "rev-vdW-DF2": 0.58, "r²SCAN+rVV10": 0.55, "optB88-vdW": 0.58, "RPBE": 1.96}, {"member": "CoAl(110)", "rev-vdW-DF2": 0.75, "r²SCAN+rVV10": 0.85, "optB88-vdW": 0.81, "RPBE": 2.11}], "agreement": {"margin": 0.05, "all methods but RPBE": {"on_each_member's_sign": {"agree": 2, "disagree": 0}, "on_each_pair's_order": {"agree": 1, "disagree": 0}}, "all methods": {"on_each_member's_sign": {"agree": 2, "disagree": 0}, "on_each_pair's_order": {"agree": 1, "disagree": 0}}, "r²SCAN+rVV10 against rev-vdW-DF2": {"on_each_member's_sign": {"agree": 2, "disagree": 0}, "on_each_pair's_order": {"agree": 1, "disagree": 0}, "mean_difference": 0.035, "mean_absolute_difference_as_percent_of_the_mean_size": 9.8, "mean_absolute_difference_in_changes_between_members_as_percent_of_their_mean_size": 76.5}, "optB88-vdW against rev-vdW-DF2": {"on_each_member's_sign": {"agree": 2, "disagree": 0}, "on_each_pair's_order": {"agree": 1, "disagree": 0}, "mean_difference": 0.03, "mean_absolute_difference_as_percent_of_the_mean_size": 4.5, "mean_absolute_difference_in_changes_between_members_as_percent_of_their_mean_size": 35.3}, "RPBE against rev-vdW-DF2": {"on_each_member's_sign": {"agree": 2, "disagree": 0}, "on_each_pair's_order": {"agree": 1, "disagree": 0}, "mean_difference": 1.37, "mean_absolute_difference_as_percent_of_the_mean_size": 206.0, "mean_absolute_difference_in_changes_between_members_as_percent_of_their_mean_size": 11.8}}}]}